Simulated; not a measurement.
{"material": "amorphous Si₅₉Al₄₁ oxide", "nominal_atomic_percent": {"Al": 14.67, "O": 64.22, "Si": 21.11}, "how_its_cells_were_made": "The learned potential PET-MAD-S 1.6 cooled 6 melts of about 100 atoms (starting temperature 3700 to 4400 K) at 82 to 97 K/ps, with its pressure corrected to DFT's, to 45% of their starting temperature, and then to 300 K in a few ps. VASP, in r²SCAN+rVV10 without spin, then relaxed each glass's atoms and volume at 0 K. Springs kept the hot anions from pairing. So fast a quench leaves more disorder than a real glass has, and the composition may really crystallise or unmix.", "cell": "Number 1 of 6. One cell's values scatter about the glass's.", "atoms_in_the_cell": {"Al": 14, "O": 63, "Si": 21}, "structure": {"method": "A learned potential's quench, last relaxed in r²SCAN+rVV10 by our DFT code.", "cubic_cell_side_angstrom": 11.184, "positions_angstrom": {"Al": [[6.99, 4.64, 10.24], [10.85, 7.36, 3.95], [0.19, 4.58, 2.41], [3.87, 4.69, 9.46], [8.94, 5.57, 9.16], [5.25, 3.82, 4.59], [2.59, 3.8, 6.65], [2.2, 2.27, 9.94], [6.23, 5.45, 2.21], [7.2, 7.58, 0.14], [2.82, 1.54, 5.28], [9.54, 11.15, 4.34], [4.15, 7.3, 0.61], [10.08, 7.15, 1.14]], "O": [[4.58, 10.9, 3.66], [10.46, 1.17, 7.15], [6.47, 3.1, 3.56], [3.64, 0.22, 5.96], [7.69, 4.7, 8.25], [9.5, 10.28, 5.86], [6.17, 0.84, 5.63], [5.05, 10.79, 9.37], [10.26, 7.51, 10.68], [9.87, 5.29, 1.47], [11.11, 0.74, 4.31], [3.62, 1.88, 9.05], [0.8, 8.42, 8.85], [0.67, 7.35, 5.36], [8.43, 1.27, 4.02], [5.73, 1.74, 10.7], [5.96, 1.78, 8.08], [6.03, 4.5, 5.99], [5.56, 9.52, 5.68], [6.91, 7.26, 5.62], [7.12, 4.56, 0.97], [3.34, 7.09, 2.12], [0.04, 5.52, 3.89], [5.84, 6.81, 1.07], [8.83, 3.04, 2.11], [2.09, 1.27, 0.11], [11.06, 7.81, 2.35], [9.05, 7.47, 4.17], [1.18, 4.7, 6.2], [8.83, 4.1, 10.51], [6.79, 8.68, 3.45], [4.8, 5.11, 3.25], [3.68, 3.12, 5.25], [0.33, 0.45, 1.77], [8.54, 5.21, 5.8], [10.1, 10.2, 8.6], [2.65, 10.53, 1.67], [8.41, 7.83, 1.52], [5.41, 4.34, 9.97], [2.34, 1.16, 3.54], [0.81, 2.39, 8.93], [7.4, 5.77, 3.41], [4.15, 8.71, 10.83], [6.74, 8.97, 10.47], [4.59, 7.49, 4.38], [3.4, 4.63, 7.85], [8.0, 0.29, 7.59], [1.76, 2.09, 6.56], [0.76, 10.24, 10.71], [7.71, 6.32, 10.22], [9.18, 9.9, 3.14], [1.36, 5.2, 1.3], [2.61, 5.78, 4.38], [3.41, 6.07, 10.75], [5.47, 10.63, 0.79], [0.99, 5.96, 9.94], [4.35, 1.51, 1.83], [0.5, 2.94, 2.77], [7.85, 2.7, 6.54], [1.31, 11.07, 8.21], [7.02, 1.29, 1.76], [2.53, 3.91, 10.45], [10.2, 6.38, 8.38]], "Si": [[3.77, 6.43, 3.49], [1.96, 5.32, 11.04], [9.52, 11.01, 7.29], [8.34, 8.59, 3.02], [0.46, 10.0, 9.1], [5.0, 10.96, 5.26], [0.64, 1.38, 3.06], [7.95, 6.31, 4.8], [7.01, 1.37, 6.93], [0.0, 7.13, 9.41], [0.76, 1.37, 7.71], [5.34, 9.75, 10.6], [3.53, 0.34, 2.59], [5.94, 8.25, 4.79], [8.73, 4.18, 0.99], [5.67, 1.03, 0.97], [7.67, 2.16, 2.97], [7.47, 4.27, 6.67], [5.05, 1.24, 9.29], [1.16, 5.83, 5.12], [1.44, 11.14, 0.69]]}}, "density": {"method": "The volume that VASP's r²SCAN+rVV10 gave after the learned potential's quench.", "known_error": "It was 4% from the measured density (root mean square) in 45 oxide glasses and dense films.", "g_per_cm3": 2.34}, "thermal_conductivity": {"method": "Calculated by the harmonic theory of Allen and Feldman, in r²SCAN+rVV10 without spin, by our plane-wave PAW DFT code. That relaxed the cell's atoms again at its volume, to 0.003 eV/Å, and found its force constants by perturbation theory, at 500 eV and Γ. They were interpolated to 4×4×4 wavevectors, with the long-ranged forces of the Born charges. A mode's diffusivity sums its couplings to the others by the heat flux, and we gave that sum's delta function a Gaussian's standard deviation of 1.5 meV, which is four spacings of the lower half of the modes. The modes have Bose–Einstein statistics, and the structure is frozen at every temperature. Anharmonicity, the long free paths of sound waves, any electrons' heat and a film's interfaces are left out.", "known_error": "It usually reads low, and it failed its check on films. For about 55 bulk oxide glasses at room temperature, it gave a median 0.8 of the measured value, and 0.65 to 1.1 for eight in ten. About a quarter of those were measured as diffusivities, which we multiplied by our own heat capacities. For 19 oxide and nitride films the median was 0.8 too, but that range was 0.5 to 1.6, and it predicted the changes between one laboratory's films no better than assuming none. In–Zn and In–Ga–Zn oxides read 0.45 to 0.75, and no oxide of Hf or Zr could be checked. Other temperatures are nearly unchecked, and the cold values can be much lower still, as Si₃N₄'s was at 100 K.", "at_300_k_w_per_m_k": 0.868, "along_x_y_and_z_at_300_k_w_per_m_k": [0.878, 0.876, 0.85], "by_temperature_w_per_m_k": {"100 K": 0.414, "150 K": 0.585, "200 K": 0.709, "250 K": 0.799, "300 K": 0.868, "400 K": 0.962, "500 K": 1.02, "600 K": 1.06}}, "dielectric_response": {"method": "Perturbation theory in r²SCAN+rVV10 by our DFT code, on a shifted 2×2×2 mesh, with the ions' part from the harmonic modes at Γ. One soft mode can dominate that part in a cell.", "known_error": "These weren't themselves checked against measurements. In 356 oxide cells both constants were a median 2% above those of a method in VASP, whose static constant erred by about 25% against measured oxides. That one was 1.6 to 1.8 times too high for five of nine films with much La or Zr, and only 0.4 to 0.6 of the four highest measured constants, those of Nb₂O₅, SrTa₂O₆, LaLuO₃ and a bismuth borate.", "electronic_dielectric_constant": 2.25, "static_dielectric_constant": 4.73, "mean_born_charges_e": {"Al": 2.6, "O": -1.62, "Si": 3.11}}, "run_times": ["r²SCAN+rVV10 relaxation, perturbation theory with a field and Allen–Feldman sums in our DFT code (98 atoms): 401 s on 16 vCPUs (AMD EPYC)."]}